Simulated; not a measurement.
{"formula": "Ti2VRh", "space_group": "P4/mmm", "property": "magnetocrystalline anisotropy and orbital moments", "method": {"name": "r²SCAN with spin–orbit coupling, in the projected form, by second variation, summed by tetrahedra", "program": "dft", "known_error": "On 20 ferromagnetic metals in our tests, given their measured structures and orders, it had the measured easy direction for 16 and the anisotropy constant within a factor of two for 10, but another order can reverse its sign. r²SCAN has no unique form for spins that can tilt. On 60 random magnets with small cells, in the DFT code but with smearing, older PAW data and coarser k-meshes, the spin–orbit part in its multicollinear form, which we trust less, differed from the projected form's by a median of 21%, and had the other sign for 6. In the projected form, second variation came within 10% of self-consistent runs for 56 of the 58 of those that had both."}, "notes": ["In the calculated order, spins are opposed in all of the V–V pairs at 3.08 Å and in none at 4.35 Å. The real crystal's pattern can be another.", "The anisotropy is for 0 K, and includes the dipolar energy. We haven't tested the orbital moments against measurements.", "The remaining notes are on the crystal's structure and ground state.", "r²SCAN can give a metal moments that are too large, or that the real one lacks, and can choose the wrong order."], "values": {"anisotropy_constant_MJ_per_m3": -0.12, "anisotropy_energy_meV_per_magnetic_atom": -0.046, "easy_plane_at_right_angles_to": "c", "direction_is_clear_of_the_k_point_error": true, "orbital_moments_μB": {"spins along c": {"V": -0.017, "Rh": 0.003}, "spins along a": {"V": -0.017, "Rh": 0.0}}}, "structure": {"cell": {"a": 3.076, "c": 6.338}, "sites": [["Ti", "2g", 0, 0, 0.2531], ["V", "1c", 0.5, 0.5, 0], ["Rh", "1d", 0.5, 0.5, 0.5]], "relaxed_in": "r²SCAN", "starting_structure": "a calculated one from the Alexandria database"}, "ground_state": {"method": "r²SCAN", "program": "dft", "energy_above_hull_meV_per_atom": 6, "magnetic_order": "antiferromagnetic"}, "notes_on_the_results": {"notes": ["Spin–orbit coupling is added to the collinear state by second variation. In r²SCAN the spin moments within atomic spheres are V ±1.52 μB.", "The spins lie in the plane at right angles to c. Along c they cost 0.046 meV per magnetic atom more, so K = −0.124 MJ/m³, to within about 0.011 from the k-points and how they are summed.", "In meV per magnetic atom, the energy along a less that along c is made of −0.054 from spin–orbit coupling in second variation with smearing, −0.005 from removing the smearing and +0.012 from the dipolar fields between the atoms (without a sample's shape). Half the change in each element's spin–orbit energy is Ti −0.011, V +0.006, Rh −0.048. That splits what two elements cause together equally between them, and would add up to the first part if second order were exact.", "Orbital moments are means over a site's atoms, projected on orthogonalised (Löwdin) atomic orbitals, in second variation, and positive where parallel to the atom's spin.", "The dipolar part is summed over the spin density of the run without spin–orbit coupling. It leaves out each atom's field on itself, taking an atom to be all the points that lie nearest to it.", "In its projected form, r²SCAN sees the spin density only along the direction that is being tested, so a tilt of the spins away from that direction has no exchange field.", "The finest k-mesh has 3,456 points. The directions' energies are summed on it by tetrahedra, which have no smearing but converge more slowly with the k-mesh. The density, the spin and orbital moments and the elements' shares have a Gaussian smearing of 0.1 eV. The PAW data and the cutoff, of 495 eV, are the defaults of the DFT code."]}, "run_times": {"this_property": ["r²SCAN single point (8 atoms, 432 k-points, spin-polarised): 35 s on 4 vCPUs (Intel Xeon).", "NumPy and SciPy, dipolar sum over the spin density: 6 s on 4 vCPUs (Intel Xeon).", "r²SCAN single point with force-theorem magnetic anisotropy, continued from the converged state (8 atoms, 432 k-points, 3,456-point k-mesh for the non-self-consistent bands, spin-polarised): 5.6 min on 4 vCPUs (Intel Xeon).", "Together these used 25 vCPU-minutes."]}}